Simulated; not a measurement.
{"formula": "MgScO(BO3)", "space_group": "Pmc2_1", "property": "spin–orbit splittings at the band edges", "method": {"name": "r²SCAN with spin–orbit coupling", "program": "dft", "known_error": "In our tests on 11 semiconductors with no atom heavier than tellurium, r²SCAN's split-off energies were typically 5% under the measured ones (in Carrier and Wei, arXiv:cond-mat/0403409), while its gaps are usually too narrow, and its spin splittings have had only one test against measurement (Sakano et al., arXiv:1205.3005)."}, "notes": ["The bands, and so the gap, were made self-consistent with spin–orbit coupling, with no atom moved.", "Coordinates of k are in the reciprocal axes of the conventional cell.", "The remaining notes are on the crystal's structure and ground state.", "The gap in r²SCAN is typically 20 to 30% too narrow, by our tests."], "caution": "The crystal's structure or ground state is in some doubt; see the notes after the results.", "values": {"r²SCAN_gap_without_the_coupling_eV": 3.95, "r²SCAN_gap_with_the_coupling_eV": 3.95, "valence_top_at": "near k = (0.19, 0.5, 0)", "conduction_bottom_at": "Γ", "valence_spin_splitting_meV": 2, "conduction_spin_splitting_meV": 0, "conduction_spin_splitting_coefficient_α_eV_Å": "under 0.05"}, "structure": {"cell": {"a": 3.217, "b": 9.445, "c": 9.432}, "sites": [["Mg", "2a", 0, 0.0596, 0], ["Mg", "2a", 0, 0.3163, 0.4782], ["Sc", "2b", 0.5, 0.1667, 0.7064], ["Sc", "2b", 0.5, 0.4451, 0.1983], ["B", "2a", 0, 0.3707, 0.9267], ["B", "2b", 0.5, 0.1249, 0.2724], ["O", "2a", 0, 0.1333, 0.5866], ["O", "2a", 0, 0.2412, 0.8639], ["O", "2a", 0, 0.381, 0.0728], ["O", "2a", 0, 0.497, 0.8495], ["O", "2b", 0.5, 0.0035, 0.3566], ["O", "2b", 0.5, 0.1082, 0.129], ["O", "2b", 0.5, 0.2583, 0.3348], ["O", "2b", 0.5, 0.3678, 0.611]], "relaxed_in": "r²SCAN", "starting_structure": "a calculated one from the Materials Project"}, "ground_state": {"method": "r²SCAN", "program": "dft", "energy_above_hull_meV_per_atom": 18, "magnetic_order": "none"}, "notes_on_the_results": {"notes": ["Without the coupling, neither edge is a threefold level that lies clear of the other bands, so no split-off energy is given.", "Spins at the valence edge: the band's two branches lie 2.2 meV apart. The edge is a valley away from the k-points at which time reversal makes them meet, so it has no linear coefficient.", "Spins at the conduction edge: the band's two branches lie within 1 meV of each other. Near Γ they have no splitting that is linear in k, or one with a coefficient under 0.05 eV Å.", "The remaining notes are on the crystal's structure and ground state.", "The crystal lies 18 meV per atom above another structure of this formula, one from OQMD in space group Pnma."]}, "run_times": {"this_property": ["r²SCAN+SOC single point with band energies (28 atoms, 32 k-points, with a search for the band edges over many further k-points): 76 s on 16 vCPUs (AMD EPYC)."]}}